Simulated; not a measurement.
{"formula": "Ni6AlAs", "space_group": "P4/mmm", "property": "band gap", "method": {"name": "HSE06, without phonons or spin–orbit coupling", "program": "dft", "known_error": "In our tests HSE06 closed several narrow gaps, of up to 0.3 eV, and an optical one of 0.75 eV. A zero can also be false where the real crystal has a lower symmetry."}, "notes": ["The run keeps the crystal's symmetry, so it could miss a gap that needs orbitals or charges to order."], "caution": "Some of these results are doubtful; see the notes after them.", "values": {"band_gap_eV": 0.0, "sizes_of_the_largest_moments_within_atomic_spheres_μB": {"Ni": 0.76}}, "structure": {"cell": {"a": 5.001, "c": 3.524}, "sites": [["Ni", "2e", 0, 0.5, 0.5], ["Ni", "4j", 0.2488, 0.2488, 0], ["Al", "1b", 0, 0, 0.5], ["As", "1d", 0.5, 0.5, 0.5]], "relaxed_in": "r²SCAN", "starting_structure": "a calculated one from the Alexandria database"}, "ground_state": {"method": "r²SCAN", "program": "dft", "energy_above_hull_meV_per_atom": 34, "band_gap_eV": 0.0, "magnetic_order": "ferromagnetic", "kind_of_order_is_decided_in_this_method": false}, "notes_on_the_results": {"notes": ["It isn't counted as a half-metal in HSE06: the minority spin has a gap of 0.26 eV, but the Fermi level lies at or beyond its upper edge.", "HSE06's run for the gap ends with other moments than the ground state's: the net moment per formula unit goes from 0.36 to 3.94 μB and the moment on one Ni goes from 0.07 to 0.76 μB.", "The remaining notes are on the crystal's structure and ground state.", "The magnetic order is undecided, since the lowest states are too close to rank with confidence. DFT often gives a metal weak moments that the real one lacks, so this one's may not be real."]}, "run_times": {"this_property": ["HSE06 single point with band energies (8 atoms, 250 k-points, bands at 8 k-points, spin-polarised): 51 s on 16 vCPUs (AMD EPYC)."]}}